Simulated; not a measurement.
{"formula": "BaCa2Pd9", "space_group": "R-3m", "property": "orbital make-up of the electronic states", "method": {"name": "r²SCAN, with Löwdin's projections of the states", "program": "our DFT code", "known_error": "In our tests on 61 crystals, our DFT code and VASP agreed within 0.05 eV on a centre and 1 point on a share nine times in ten, but another choice of orbitals often changes a share by 10 to 60% of itself, and typically moves a centre by 0.1 eV, or by 0.3 for an early metal's d and 0.7 for a metal's p."}, "notes": ["Our DFT code projects the states on free atoms' orbitals, made orthogonal by Löwdin's method, and our own script averages over energy, so counts and shares are approximate.", "A shell's centre is the mean energy of the middle 80% of its filled states, over all its element's atoms, and its marks are the means around their 10% and 90% points. Its count includes its share of the bonds, so a formally empty shell has one too.", "Energies are from the Fermi level, and states are counted down to −12 eV, or −17 for Ba 5p. A shell may have gaps between its marks, so its centre is a mean and needn't be a level. Weight in a distant band can pull a mark far out, and the centre too.", "Densities of states are of both spins, and are converged to about 5%, except beside narrow peaks and in dips. Those at the Fermi level are averaged over about 0.1 eV, so beside a steep edge they take in its tail.", "The rest of the states lies in shells that aren't named, such as most elements' outer s, or in no orbital, as between the atoms. Most metals' empty p shells aren't projected on, so their neighbours' counts and shares take in part of that weight.", "The empty d shells of Ba and Ca are projected on for the shares, and not for the counts.", "The d shells of Ba and Ca are wide enough to take in part of the neighbours' states, so their weight at the Fermi level can be too high.", "These states are calculated without spin–orbit coupling, which would split Ba 5p."], "structure": {"cell": {"a": 5.442, "c": 26.607}, "sites": [["Ba", "3a", 0, 0, 0], ["Ca", "6c", 0, 0, 0.1412], ["Pd", "3b", 0, 0, 0.5], ["Pd", "6c", 0, 0, 0.3325], ["Pd", "18h", 0.1654, 0.8346, 0.2476]], "relaxed_in": "r²SCAN", "starting_structure": "a calculated one from the Alexandria database"}, "values": {"filled_shells": {"Ba 5p": {"electrons_per_atom": 6.0, "centre_eV": -12.88, "lower_mark_eV": -12.9, "upper_mark_eV": -11.5}, "Pd 4d": {"electrons_per_atom": 9.5, "centre_eV": -2.47, "lower_mark_eV": -4.1, "upper_mark_eV": -0.9}}, "states_at_the_fermi_level_per_eV_per_atom": 0.76, "mean_states_per_eV_per_atom_in_ranges_from_the_fermi_level": {"−1.5 to 0 eV": 1.33, "−0.3 to 0 eV": 0.7, "0 to 0.3 eV": 0.51, "0 to 1.5 eV": 0.32}, "shares_at_the_fermi_level_percent": {"Pd 4d": 86, "Ba 5d": 3, "Ca 3d": 2, "the rest": 9}, "states_at_the_fermi_level_per_eV_per_atom_of_its_element": {"Ba 5d": 0.24, "Ca 3d": 0.098, "Pd 4d": 0.87}}, "ground_state": {"method": "r²SCAN", "program": "our DFT code", "energy_above_hull_meV_per_atom": 0, "magnetic_order": "none"}, "notes_on_the_results": {"notes": ["Within 1.5 eV of the Fermi level the density of states, per eV and atom and averaged over about 0.1 eV, is highest (2.69) at the lower end of that range. Within 1.5 eV of the Fermi level it is lowest (0.25) at +0.60 eV."]}, "run_times": {"this_property": ["Our DFT code, r²SCAN single point with density of states, 2 runs (12 atoms, 8×8×8 k-mesh, 14×14×14 k-mesh for the density of states): 31 to 39 s each on 16 vCPUs (AMD EPYC).", "Of these, the runs added for the analysis of the shells (methods run: r²SCAN) used 8.3 vCPU-minutes.", "Of these, the runs added for the analysis of the Fermi level (methods run: r²SCAN) used 10 vCPU-minutes.", "A calculation may also rest on runs that weren't added for it."]}}